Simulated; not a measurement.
{"formula": "Au4BiSb", "space_group": "Amm2", "property": "Mössbauer parameters", "of": {"nucleus": "121Sb"}, "method": {"name": "r²SCAN", "program": "dft", "known_error": "In our tests its isomer shifts missed 16 measured ones by 0.5 mm/s on average, and its quadrupole couplings missed 83 measured ones of various elements, three of them Sb's, by 10% in the median."}, "notes": ["The parameters are for atoms at rest. Velocities are for the γ ray of 37.13 keV. The coupling is eQVzz, for the ground level's tabulated quadrupole moment Q of −543 mb (Stone, IAEA, INDC(NDS)-0833, 2021).", "The isomer shift is against InSb, from the density at the nucleus by a straight line that is fitted to the measured shifts of 16 sites. In our tests that line put InSb itself at +0.47 mm/s, and not at zero. How well it ranks similar crystals hasn't been tested.", "Spin–orbit coupling is left out, which can move the gradients at and beside Au, Bi and Sb. In our tests it moved some heavy elements' by next to nothing, and Bi's in Bi₂Se₃ by over half."], "values": {"sites": {"Sb": {"isomer_shift_mm_per_s": -1.99, "quadrupole_coupling_mm_per_s": -2.42, "Vzz_1e21_V_per_m2": 5.51, "asymmetry": 0.63, "Vzz_axis": "along a"}}}, "structure": {"cell": {"a": 6.862, "b": 7.24, "c": 5.572}, "sites": [["Au", "8f", 0.2672, 0.1958, 0], ["Bi", "2a", 0, 0, 0.3305], ["Sb", "2b", 0.5, 0, 0.662]], "relaxed_in": "r²SCAN", "starting_structure": "a calculated one from the Alexandria database"}, "ground_state": {"method": "r²SCAN", "program": "dft", "energy_above_hull_meV_per_atom": 92, "magnetic_order": "none"}, "notes_on_the_results": {"notes": ["By Löwdin's projections, Sb's valence shell holds 1.84 s and 3.49 p electrons, of which the p orbital along the axis of Vzz holds 1.12 electrons, and the two across it 1.19 each on average. These counts move charge from anions to cations, so they compare only between sites with like neighbours, and to about 0.03 electron. In our tests an imbalance of under 0.2 electron followed the gradient poorly. In a few test crystals an s electron was worth about −19 mm/s of shift, and a p electron +1."]}, "run_times": {"this_property": ["r²SCAN single point with electric field gradients (6 atoms, 3,024 k-points): 39 s on 16 vCPUs (Intel Xeon).", "r²SCAN single point with electric field gradients (6 atoms, 1,344 k-points): 77 s on 4 vCPUs (Intel Xeon).", "r²SCAN single point (6 atoms, 648 k-points): 55 s on 4 vCPUs (Intel Xeon).", "Together these used 19 vCPU-minutes."]}}